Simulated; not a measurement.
{"formula": "BaSrSn2Sb", "space_group": "Imm2", "property": "Mössbauer parameters", "of": {"nucleus": "121Sb"}, "method": {"name": "r²SCAN+rVV10", "program": "dft", "known_error": "In our tests its isomer shifts missed 16 measured ones by 0.5 mm/s on average, and its quadrupole couplings missed 83 measured ones of various elements, three of them Sb's, by 10% in the median."}, "notes": ["The parameters are for atoms at rest. Velocities are for the γ ray of 37.13 keV. The coupling is eQVzz, for the ground level's tabulated quadrupole moment Q of −543 mb (Stone, IAEA, INDC(NDS)-0833, 2021).", "The isomer shift is against InSb, from the density at the nucleus by a straight line that is fitted to the measured shifts of 16 sites. In our tests that line put InSb itself at +0.47 mm/s, and not at zero. How well it ranks similar crystals hasn't been tested.", "Spin–orbit coupling is left out, which can move the gradients at and beside Sn and Sb. In our tests it moved some heavy elements' by next to nothing, and Bi's in Bi₂Se₃ by over half."], "values": {"sites": {"Sb": {"isomer_shift_mm_per_s": 0.1, "quadrupole_coupling_mm_per_s": -14.93, "Vzz_1e21_V_per_m2": 34.0, "asymmetry": 0.44, "Vzz_axis": "along c (towards a neighbouring Sn)"}}}, "structure": {"cell": {"a": 4.618, "b": 4.963, "c": 15.655}, "sites": [["Ba", "2a", 0, 0, 0], ["Sr", "2b", 0, 0.5, 0.2389], ["Sn", "2a", 0, 0, 0.4048], ["Sn", "2b", 0, 0.5, 0.7962], ["Sb", "2a", 0, 0, 0.5846]], "relaxed_in": "r²SCAN+rVV10", "starting_structure": "a calculated one from the Alexandria database"}, "ground_state": {"method": "r²SCAN+rVV10", "program": "dft", "energy_above_hull_meV_per_atom": 106, "magnetic_order": "none"}, "notes_on_the_results": {"notes": ["By Löwdin's projections, Sb's valence shell holds 1.55 s and 3.73 p electrons, of which the p orbital along the axis of Vzz holds 0.99 electrons, and the two across it 1.37 each on average. These counts move charge from anions to cations, so they compare only between sites with like neighbours, and to about 0.03 electron. In our tests such counts followed large changes of a gradient, but not always those of about 10%. In a few test crystals an s electron was worth about −19 mm/s of shift, and a p electron +1."]}, "run_times": {"this_property": ["r²SCAN+rVV10 single point with electric field gradients, 2 runs (5 atoms): 16 s (1,125 k-points) and 26 s (2,304 k-points) on 16 vCPUs (AMD EPYC).", "r²SCAN+rVV10 single point (5 atoms, 480 k-points): 32 s on 4 vCPUs (Intel Xeon).", "Together these used 13 vCPU-minutes."]}}